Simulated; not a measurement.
{"formula": "Sr2VS4", "space_group": "P2_1/m", "property": "Bader charges", "method": {"name": "r²SCAN+rVV10, with Bader's analysis of the density", "program": "our DFT code", "known_error": "In our tests on over 100 crystals, our DFT code's and VASP's mean charges of an element differed by 0.01 e in the median, and by about 0.3 e at most, in perchlorates, where our DFT code's match a calculation with all the electrons."}, "notes": ["A Bader charge is not an oxidation state: in a salt it's usually smaller, and in an alloy it also counts how the atoms share the space.", "Our own script averages the atoms' charges, and gives any maximum of the density on a bond between two like atoms of a non-metal or metalloid to those atoms.", "The remaining notes are on the crystal's structure and ground state.", "Without a U, the gap in r²SCAN+rVV10 of a compound with moments on an open d shell can be several times too narrow.", "r²SCAN+rVV10 can choose the wrong magnetic order, or give one to a crystal that really has none."], "caution": "The crystal's structure or ground state is in some doubt; see the notes after the results.", "structure": {"cell": {"a": 6.691, "b": 6.59, "c": 8.238, "beta": 108.25}, "sites": [["Sr", "2e", 0.2157, 0.25, 0.0496], ["Sr", "2e", 0.2687, 0.25, 0.5687], ["V", "2e", 0.7677, 0.25, 0.1981], ["S", "2e", 0.5789, 0.25, 0.3739], ["S", "2e", 0.6027, 0.25, 0.923], ["S", "4f", 0.0037, 0.0013, 0.7387]], "relaxed_in": "r²SCAN+rVV10", "starting_structure": "a calculated one from the Alexandria database"}, "values": {"mean_charges_e": {"Sr": 1.56, "V": 1.53, "S": -1.16}, "mean_basin_volumes_Å3": {"Sr": 18.9, "V": 10.0, "S": 31.2}}, "ground_state": {"method": "r²SCAN+rVV10", "program": "our DFT code", "energy_above_hull_meV_per_atom": 51, "magnetic_order": "antiferromagnetic"}, "notes_on_the_results": {"notes": ["The remaining notes are on the crystal's structure and ground state.", "In its magnetic order, a distortion strains the crystal by up to 0.5% and shifts atoms by up to 0.04 Å, which is averaged out in the structure that is given."]}, "run_times": {"this_property": ["Our DFT code, r²SCAN+rVV10 single point with Bader charges (28 atoms, 63 k-points, spin-polarised): 94 s on 16 vCPUs (AMD EPYC)."]}}